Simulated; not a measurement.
{"material": "amorphous Si₅₈Y₂₉Ta₁₃ oxynitride with 12% N", "family": "silicate, aluminate and oxynitride glasses", "design": {"Al": 0, "Mg": 0, "Sr": 0, "La": 0, "Y": 29, "Sc": 0, "Ta": 13, "Ti": 0, "nitrogen": 12}, "nominal_atomic_percent": {"Si": 20.63, "Y": 10.31, "Ta": 4.62, "O": 56.7, "N": 7.73}, "method": "A learned potential (a NEP fitted to r²SCAN) cooled 16 melts of about 400 atoms from 3861 K at 7 K/ps in LAMMPS. Anions were kept from pairing in the melts, and any percentage of N in the name is of the anions. The densities and neighbours are the potential's, at 300 K, over the 16 that stayed amorphous. The mean coordination counts the anions around a cation, which lie within 2.1 Å of Si, 2.6 Å of Ta and 3 Å of Y, or 0.1 Å more for nitrogen. The neighbours are counted in the same way. The rest are means over small cells, which the potential quenched faster. r²SCAN in the DFT code relaxed the atoms without spin, in a cell whose volume the potential had set, and HSE06 was run on the result. A gap lies between a cell's highest filled and lowest empty levels at Γ, so tail and defect states count. The formation energy is from the elements' crystals and O₂ and N₂ molecules, with no correction. The quench is many orders of magnitude faster than any real melt's, and the glass has no hydrogen or pores, so a deposited film may be denser or lighter. This composition may crystallise, unmix or lose nitrogen when it is really melted.", "check_against_measurements": {"summary": "This method's density was compared with 56 measurements on bulk silicate, aluminate and oxynitride glasses, of which 23 were new after the potential's last refit. It was 4% low on average and 11% low at worst, in the only glass with Ta, and a change between two glasses was off by 3.7% (root mean square). Only one glass had Ti, and every one with nitrogen also had Mg, Sr, Sc, Y or La. The number density is the same quantity over the known mean mass, so it has the same errors. No deposited film was compared, and nor was any gap, formation energy or coordination number.", "properties": {"density": {"bar": "met", "least_change_taken_as_resolved": "8%"}, "number density": {"bar": "met", "least_change_taken_as_resolved": "8%"}}}, "density_g_per_cm3": {"mean": 4.043, "standard_error": 0.017}, "atoms_per_nm3": {"mean": 72.719, "standard_error": 0.335}, "mean_coordination": {"mean": 4.915, "standard_error": 0.011}, "formation_energy_ev_per_atom": {"mean": -2.912, "standard_error": 0.009}, "r2scan_gap_ev": {"mean": 3.698, "standard_error": 0.117}, "hse06_gap_ev": {"mean": 4.685, "standard_error": 0.123}, "each_glass_density_g_per_cm3": [4.193, 4.073, 4.116, 3.986, 4.017, 3.938, 4.082, 4.027, 3.978, 4.007, 4.084, 4.045, 4.149, 3.995, 4.029, 3.977], "neighbours": {"Si": {"O": {"number": 3.318, "distance_angstrom": 1.637}, "N": {"number": 0.689, "distance_angstrom": 1.713}}, "Ta": {"O": {"number": 4.389, "distance_angstrom": 1.998}, "N": {"number": 0.983, "distance_angstrom": 2.007}}, "Y": {"O": {"number": 5.941, "distance_angstrom": 2.373}, "N": {"number": 0.585, "distance_angstrom": 2.499}}}, "small_cells": {"asked": 6, "relaxed": 6, "with_hse06": 6, "whose_relaxation_ended_early": 0, "with_crystalline_order": 0}, "run_times": ["a learned potential's quench at 7 K/ps in LAMMPS, 4 melts to a run, 4 runs (399 to 402 atoms): 3,820 to 4,298 s each on 4 vCPUs (AMD EPYC).", "a learned potential's quench of 6 small cells in LAMMPS (79 atoms): 237 s on 4 vCPUs (AMD EPYC).", "r²SCAN relaxation, 6 runs (79 to 81 atoms): 22 to 61 s each on 16 vCPUs (AMD EPYC, Intel Xeon).", "r²SCAN single point, 6 runs (79 to 81 atoms): 6 to 11 s each on 16 vCPUs (AMD EPYC, Intel Xeon).", "HSE06 single point, 6 runs (79 to 81 atoms): 13 to 23 s each on 16 vCPUs (AMD EPYC, Intel Xeon)."]}